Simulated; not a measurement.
{"formula": "Na4CrO4", "space_group": "P-1", "property": "magnetic ordering temperature, exchange couplings and magnons", "method": {"name": "r²SCAN+U (U = 1 eV on Cr) fit to collinear orders' energies, with a classical Monte Carlo", "program": "The DFT code and UppASD 6.0.2", "known_error": "On oxides and fluorides with a U it was mostly too low, and came within a quarter of the measured ordering temperature for 7 of 9 in our first test but only 1 of 11 in a second, where it gave 0.1 to 2 times the measured one, and it was far too high for a ferromagnetic iodide."}, "notes": ["These values belong to the calculated collinear order, which may well not be the real one, and another order would have others.", "The couplings are from the energies of collinear orders, with the relaxed crystal held. 24 runs were made, in cells of up to 36 atoms. The k-meshes have 24 to 48 points.", "The model leaves out anisotropy, which can hold a collinear order against a small gain.", "The Curie–Weiss temperature is much rougher than an ordering temperature, and can have the wrong sign where couplings compete.", "A coupling's neighbours are the number of such pairs that an atom of its first site has, on average.", "With the same couplings, quantum spins S would have mean-field and Curie–Weiss temperatures (S + 1)/S times as large as these classical ones.", "With a U the couplings and magnons may still be too strong. Classical spins order too low, which can hide that in the temperature.", "The remaining notes are on the crystal's structure and ground state.", "In our tests on oxides, the gap in r²SCAN with a U missed measured ones by 0.5 eV on average, and was about as often too wide as too narrow.", "r²SCAN+U can choose the wrong magnetic order, or give one to a crystal that really has none."], "caution": "The crystal's structure or ground state is in some doubt; see the notes after the results.", "structure": {"cell": {"a": 5.67, "b": 5.671, "c": 8.577, "alpha": 81.13, "beta": 71.39, "gamma": 68.27}, "sites": [["Na", "2i", 0.0203, 0.266, 0.4335], ["Na", "2i", 0.1044, 0.7333, 0.1814], ["Na", "2i", 0.2588, 0.2459, 0.0134], ["Na", "2i", 0.4483, 0.2411, 0.6025], ["Cr", "2i", 0.344, 0.7202, 0.7565], ["O", "2i", 0.1379, 0.5292, 0.8034], ["O", "2i", 0.2047, 0.9727, 0.6229], ["O", "2i", 0.3372, 0.4725, 0.3614], ["O", "2i", 0.3497, 0.8475, 0.9293]], "relaxed_in": "r²SCAN+U (U = 1 eV on Cr)", "starting_structure": "a calculated one from the Materials Project"}, "values": {"curie_temperature_K": null, "mean_field_temperature_K": null, "curie_weiss_temperature_K": 1.8, "model_keeps_the_order": false, "magnon_bandwidth_meV": null, "mean_spins_with_what_they_induce_μB": {"Cr": 2.0}, "chief_couplings": [{"pair": "Cr–Cr", "distance_Å": 4.89, "neighbours": 1, "J_meV": -0.5}, {"pair": "Cr–Cr", "distance_Å": 5.0, "neighbours": 1, "J_meV": 0.14}, {"pair": "Cr–Cr", "distance_Å": 5.22, "neighbours": 1, "J_meV": 0.02}, {"pair": "Cr–Cr", "distance_Å": 5.24, "neighbours": 1, "J_meV": 0.12}, {"pair": "Cr–Cr", "distance_Å": 5.67, "neighbours": 4, "J_meV": 0.09}, {"pair": "Cr–Cr", "distance_Å": 5.7, "neighbours": 1, "J_meV": 0.12}, {"pair": "Cr–Cr", "distance_Å": 6.36, "neighbours": 2, "J_meV": -0.07}, {"pair": "Cr–Cr", "distance_Å": 6.49, "neighbours": 1, "J_meV": 0.12}, {"pair": "Cr–Cr", "distance_Å": 6.6, "neighbours": 1, "J_meV": 0.2}, {"pair": "Cr–Cr", "distance_Å": 7.05, "neighbours": 1, "J_meV": 0.05}, {"pair": "Cr–Cr", "distance_Å": 8.64, "neighbours": 2, "J_meV": 0.0}]}, "ground_state": {"method": "r²SCAN+U", "program": "dft", "energy_above_hull_meV_per_atom": 0, "magnetic_order": "ferromagnetic", "kind_of_order_is_decided_in_this_method": false}, "notes_on_the_results": {"notes": ["They are fitted to E = −Σ J e·e over pairs of unit vectors, so a positive J favours parallel spins. There are 13 couplings, out to 8.6 Å, which take in those of longer bonds. Of the couplings, 1 is too small to tell from none, and taken as none. The fit has no separate term for 2 bonds within that reach. The fit misses the energies by 0.00 meV per spin, where those energies span 1.1 meV per spin. One of the orders lies 0.22 meV per spin below the calculated order.", "All of one atom's couplings add up to: Cr +0.48 meV.", "Cooled in UppASD, the model ends in a spiral with a period of about 13 Å, 0.34 meV per spin below this order. That gain is 59.0% of the cooled state's energy. In that state the Cr–Cr pairs at 4.89 Å that are parallel in this order have a mean cosine of −0.95, and the Cr–Cr pairs at 6.36 Å that are parallel in this order have a mean cosine of −0.74.", "In a classical Monte Carlo (UppASD) the cooled state orders at 2.6 K, against 4.4 K in mean field. Since that state isn't the collinear order that was calculated, neither of its temperatures is given as a value.", "The remaining notes are on the crystal's structure and ground state.", "The magnetic order is undecided, since the lowest states are too close to rank with confidence.", "The gap depends on the order: in r²SCAN+U and on the same k-points, another state, with opposed spins and no net moment, has a gap that is 0.12 eV wider."]}, "run_times": {"this_property": ["r²SCAN+U single point, 24 runs (spin-polarised): from 8 s (18 atoms, 48 k-points) to 28 s (36 atoms, 24 k-points) on 16 vCPUs (AMD EPYC), summing to 6.3 min.", "UppASD, classical Heisenberg Monte Carlo temperature scan with the model's ground state (2 spins and 16 couplings per cell, supercells of some thousands of spins): 21 s on 16 vCPUs (AMD EPYC).", "Together these used 1.8 vCPU-hours."]}}